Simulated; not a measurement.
{"formula": "Zr2Ir9Zn", "space_group": "P4/mmm", "property": "Mössbauer parameters", "of": {"nucleus": "193Ir"}, "method": {"name": "r²SCAN", "program": "dft", "known_error": "These runs use the DFT code's usual PAW data, as the ground state did."}, "notes": ["The hyperfine field rests on the calculated magnetic order, leaves out its orbital and dipolar parts, which can be as large, and isn't given as a value. It has hardly been tested at this nucleus, and may be several times off.", "Spin–orbit coupling is left out, which can move the gradients at and beside Ir. In our tests it moved some heavy elements' by next to nothing, and Bi's in Bi₂Se₃ by over half.", "The gradients are those of the magnetic state, whose order, uneven filling of the orbitals or slight distortion can give a site a gradient or an asymmetry that the structure's symmetry forbids."], "caution": "Some of these results are doubtful; see the notes after them.", "structure": {"cell": {"a": 3.939, "c": 11.631}, "sites": [["Zr", "2g", 0, 0, 0.328], ["Ir", "1c", 0.5, 0.5, 0], ["Ir", "2e", 0, 0.5, 0.5], ["Ir", "2h", 0.5, 0.5, 0.3315], ["Ir", "4i", 0, 0.5, 0.1587], ["Zn", "1a", 0, 0, 0]], "relaxed_in": "r²SCAN", "starting_structure": "a calculated one from the Alexandria database"}, "values": {"sites": {"Ir1": {"isomer_shift_mm_per_s": 0.31, "quadrupole_splitting_mm_per_s": -0.26, "Vzz_1e21_V_per_m2": -1.68, "asymmetry": 0, "Vzz_axis": "along c", "contact_hyperfine_field_T": null}, "Ir2": {"isomer_shift_mm_per_s": 0.6, "quadrupole_splitting_mm_per_s": -1.05, "Vzz_1e21_V_per_m2": -6.39, "asymmetry": 0.63, "Vzz_axis": "at right angles to c", "contact_hyperfine_field_T": null}, "Ir3": {"isomer_shift_mm_per_s": 0.65, "quadrupole_splitting_mm_per_s": -1.59, "Vzz_1e21_V_per_m2": -10.3, "asymmetry": 0, "Vzz_axis": "along c", "contact_hyperfine_field_T": null}, "Ir4": {"isomer_shift_mm_per_s": 0.22, "quadrupole_splitting_mm_per_s": -1.14, "Vzz_1e21_V_per_m2": -6.88, "asymmetry": 0.67, "Vzz_axis": "at right angles to c", "contact_hyperfine_field_T": null}}, "mean_isomer_shift_mm_per_s": 0.41}, "ground_state": {"method": "r²SCAN", "program": "dft", "energy_above_hull_meV_per_atom": 61, "magnetic_order": "antiferromagnetic", "kind_of_order_is_decided_in_this_method": false}, "notes_on_the_results": {"notes": ["The parameters are for atoms at rest. Velocities are for the γ ray of 73 keV. The splitting has the sign of eQVzz, for the ground level's tabulated quadrupole moment Q of +751 mb (Stone, IAEA, INDC(NDS)-0833, 2021). A site's number counts its element's sites in the structure's order.", "At Ir1, a coarser mesh of k-points changes the quadrupole splitting by 0.03 mm/s.", "At Ir1 the calculation gives a contact hyperfine field of size 3.8 T.", "At Ir2, a coarser mesh of k-points changes the quadrupole splitting by 0.05 mm/s.", "At Ir2 the calculation gives a contact hyperfine field of zero.", "At Ir3 the calculation gives a contact hyperfine field of size 4.7 T.", "At Ir4, a coarser mesh of k-points changes the quadrupole splitting by 0.06 mm/s.", "At Ir4 the calculation gives a contact hyperfine field of size 3.8 T.", "By Löwdin's projections in the DFT code, Ir2's d orbitals hold 7.94 electrons, and dxy + dx²−y² − (dxz + dyz)/2 − dz² is +0.10, with z along the axis of Vzz; Ir3's d orbitals hold 7.94 electrons, and dxy + dx²−y² − (dxz + dyz)/2 − dz² is +0.09, with z along the axis of Vzz; Ir4's d orbitals hold 8.00 electrons, and dxy + dx²−y² − (dxz + dyz)/2 − dz² is +0.13, with z along the axis of Vzz. These counts move charge from anions to cations, so they compare only between sites with like neighbours, and to about 0.03 electron. A positive imbalance makes Vzz more positive, but uneven p orbitals, which aren't counted, often outweigh it.", "The isomer shift is against Ir metal, from the density at the nucleus by a straight line that is fitted to the measured shifts of 7 sites. So few sites make the known error itself unsure, and five of them are complex ions, which we calculated in salts of our own choice.", "The remaining notes are on the crystal's structure and ground state.", "The magnetic order is undecided, since the lowest states are too close to rank with confidence. DFT often gives a metal weak moments that the real one lacks, so this one's may not be real.", "The moments vanish in a run with spin–orbit coupling, so the magnetic order that is given may exist only without it."]}, "run_times": {"this_property": ["r²SCAN single point with electric field gradients (24 atoms, 512 k-points, spin-polarised): 4.4 min on 16 vCPUs (Intel Xeon).", "r²SCAN single point with electric field gradients on a coarser k-mesh as a check (24 atoms, 324 k-points, spin-polarised): 89 s on 16 vCPUs (Intel Xeon).", "r²SCAN single point (24 atoms, 324 k-points, spin-polarised): 83 s on 16 vCPUs (Intel Xeon).", "Together these used 1.9 vCPU-hours."]}}